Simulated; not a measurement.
{"formula": "BaAuGaGe2", "space_group": "I-4m2", "property": "relaxed structure and formation energy", "method": {"name": "r²SCAN", "program": "dft", "known_error": "On alloys and other crystals with few anions or none in our tests, it missed measured formation enthalpies by 0.05 eV per atom and volumes by 1.5% on average. Its competing phases and elements may have used any of our builds. Put on one zero, their energies agreed within 0.13 meV per atom in nine of ten, but about one magnetic run in fifty ended in another state."}, "notes": ["A learned potential took the relaxation's first steps, and DFT finished it. No distortion of lower symmetry was looked for, except any that an order of spins or orbitals brings, so the crystal may be unstable against one.", "The values with spin–orbit coupling rest on a further run, with no atom moved. All the others leave it out.", "The hull is built from a list of measured and predicted phases of these elements, in the same method. Most of those were relaxed by a learned potential and then loosely by DFT, which in a few left the potential's cell as it was.", "In our tests the cohesive energies of 22 transition metals missed by 0.4 eV per atom on average, and a compound carries its elements' errors in proportion.", "The states at the Fermi level are averaged over about 0.1 eV.", "The formation energy is relative to bcc Ba, fcc Au, α-Ga and diamond Ge.", "Our list of phases has no other structure of this formula, so none was compared."], "structure": {"cell": {"a": 4.659, "c": 10.49}, "sites": [["Ba", "2a", 0, 0, 0], ["Au", "2c", 0, 0.5, 0.25], ["Ga", "2d", 0, 0.5, 0.75], ["Ge", "4e", 0, 0, 0.3766]], "relaxed_in": "r²SCAN", "before_relaxation": {"source": "a calculated one from the Alexandria database", "space_group": "I-4m2", "cell": {"a": 4.691, "c": 10.698}, "sites": [["Ba", "2a", 0, 0, 0], ["Au", "2c", 0, 0.5, 0.25], ["Ga", "2d", 0, 0.5, 0.75], ["Ge", "4e", 0, 0, 0.3768]]}}, "values": {"formation_energy_eV_per_atom": -0.481, "energy_above_hull_meV_per_atom": 55, "cohesive_energy_eV_per_atom": 3.69, "band_gap_eV": 0.0, "states_at_fermi_level_per_eV_per_atom": 0.24, "unenhanced_sommerfeld_coefficient_mJ_per_K2_per_mol_of_atoms": 0.57, "density_g_per_cm3": 8.01, "volume_Å3_per_atom": 22.77, "magnetic_order": "none", "formation_energy_with_spin_orbit_eV_per_atom": -0.486, "band_gap_with_spin_orbit_eV": 0.0, "states_at_fermi_level_with_spin_orbit_per_eV_per_atom": 0.25, "dimensions_of_bonding": 3, "is_polar": false, "nearest_neighbours_Å": {"Ge–Ge": 2.59, "Au–Ge": 2.68, "Ga–Ge": 2.68, "Ba–Au": 3.51}, "neighbours": {"Ba": "4 Au at 3.51 Å, 4 Ga at 3.51 Å and 8 Ge at 3.54 Å [2 more Ge at 3.95 Å]", "Au": "4 Ge at 2.68 Å, 4 Ga at 3.29 Å and 4 Ba at 3.51 Å", "Ga": "4 Ge at 2.68 Å, 4 Au at 3.29 Å and 4 Ba at 3.51 Å", "Ge": "1 Ge at 2.59 Å, 2 Au at 2.68 Å, 2 Ga at 2.68 Å and 4 Ba at 3.54 Å [1 more Ba at 3.95 Å]"}, "lowest_mixture_of_other_formulas": [{"formula": "BaAuGa2Ge", "space_group": "I4mm", "share_of_atoms": 0.405, "formation_energy_eV_per_atom": -0.582, "structure_is_by_analogy": true}, {"formula": "Ba4Au3Ge20", "space_group": "Pm-3n", "share_of_atoms": 0.326, "formation_energy_eV_per_atom": -0.365, "structure_is_from": "the Materials Project"}, {"formula": "Ba2AuGe3", "space_group": "Fmmm", "share_of_atoms": 0.155, "formation_energy_eV_per_atom": -0.731, "structure_is_from": "OQMD"}, {"formula": "BaAu3Ga2", "space_group": "Cmcm", "share_of_atoms": 0.114, "formation_energy_eV_per_atom": -0.591, "structure_is_from": "Alexandria"}], "energy_above_that_mixture_meV_per_atom": 55}, "notes_on_the_results": {"notes": ["No moments survive from a start with parallel spins.", "Its electrons could fill whole bands, but these overlap the next by at least 1.46 eV."]}, "run_times": {"relaxation_and_ground_state": ["The learned potential PET-MAD, first guess at the structure, which DFT may not use (5 atoms): 11 s on 4 vCPUs (AMD EPYC).", "r²SCAN single point, 4 runs (5 atoms): from 7 s (75 k-points, spin-polarised) to 14 s (288 k-points, spin-polarised, light settings) on 4 vCPUs, summing to 41 s.", "r²SCAN relaxation (5 atoms, 400 k-points, 5 steps): 16 s on 4 vCPUs (AMD EPYC).", "r²SCAN relaxation (5 atoms, 864 k-points, 4 steps): 7 s on 16 vCPUs (AMD EPYC).", "r²SCAN single point with band energies (5 atoms, 400 k-points, bands at 199 k-points): 28 s on 4 vCPUs (AMD EPYC).", "r²SCAN single point with density of states (5 atoms, 243 k-points, 1,944-point k-mesh for the density of states): 16 s on 4 vCPUs (AMD EPYC).", "r²SCAN+SOC single point with density of states (5 atoms, 243 k-points, 1,944-point k-mesh for the density of states): 25 s on 16 vCPUs (AMD EPYC).", "Together these used 16 vCPU-minutes."]}}